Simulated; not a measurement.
{"formula": "VCuZn", "space_group": "I4mm", "property": "electric field gradients and quadrupole couplings", "method": {"name": "r²SCAN", "program": "dft", "known_error": "In our tests on 74 crystals, none a known magnet or with a U, 83 quadrupole couplings lay typically 10% from the measured ones, but small ones can be far off, and in four salts with nearly degenerate d orbitals Fe's Mössbauer splittings were mostly 1.6 to 3 times too large."}, "notes": ["The gradients are for atoms at rest. Vzz is the tensor's principal value of largest size. A coupling is the size of eQVzz/h, for the isotope's tabulated quadrupole moment Q (Stone, IAEA, INDC(NDS)-0833, 2021).", "The gradients are those of the magnetic state, whose order, uneven filling of the orbitals or slight distortion can give a site a gradient or an asymmetry that the structure's symmetry forbids. Where it makes a site's atoms differ, the largest is given. An NQR line leaves out the hyperfine field of that order, which would split it.", "The remaining notes are on the crystal's structure and ground state.", "r²SCAN's large moments on V made several metals' volumes over 5% too large in our tests."], "caution": "Some of these results are doubtful; see the notes after them.", "values": {"sites": {"V": {"Vzz_1e21_V_per_m2": 1.42, "asymmetry": 0.1, "isotope": "51V", "quadrupole_coupling_size_MHz": 1.79, "highest_NQR_line_MHz": 0.383}, "Cu": {"Vzz_1e21_V_per_m2": -0.21, "asymmetry": 0.23, "Vzz_axis": "along c", "isotope": "63Cu", "quadrupole_coupling_size_MHz": 1.09, "highest_NQR_line_MHz": 0.551}, "Zn": {"Vzz_1e21_V_per_m2": -1.67, "asymmetry": 0.02, "isotope": "67Zn", "quadrupole_coupling_size_MHz": 4.94, "highest_NQR_line_MHz": 1.48}}}, "structure": {"cell": {"a": 2.672, "c": 10.988}, "sites": [["V", "2a", 0, 0, 0], ["Cu", "2a", 0, 0, 0.3326], ["Zn", "2a", 0, 0, 0.6767]], "relaxed_in": "r²SCAN", "starting_structure": "a calculated one from the Alexandria database"}, "ground_state": {"method": "r²SCAN", "program": "dft", "energy_above_hull_meV_per_atom": 21, "magnetic_order": "antiferromagnetic"}, "notes_on_the_results": {"notes": ["At Cu, a coarser mesh of k-points changes the gradient by 17%.", "By Löwdin's projections, Cu's d orbitals hold 9.75 electrons, and dxy + dx²−y² − (dxz + dyz)/2 − dz² is +0.01, with z along the axis of Vzz. These counts move charge from anions to cations, so they compare only between sites with like neighbours, and to about 0.03 electron. A positive imbalance makes Vzz more positive, but uneven p orbitals, which aren't counted, often outweigh it.", "At V and Zn, a coarser mesh of k-points may change the gradient by up to a quarter, or by 0.04 × 10²¹ V/m² where it is small.", "The remaining notes are on the crystal's structure and ground state.", "Only some starts reach its moments, and DFT often gives such a metal moments that the real one lacks, so this one's may not be real.", "In its magnetic order, a distortion strains the crystal by up to 0.3%, which is averaged out in the structure that is given."]}, "run_times": {"this_property": ["r²SCAN single point with electric field gradients, 2 runs (6 atoms, spin-polarised): 20 s (2,304 k-points) and 81 s (5,184 k-points) on 16 vCPUs (AMD EPYC).", "r²SCAN single point (6 atoms, 1,200 k-points, spin-polarised): 49 s on 4 vCPUs (AMD EPYC).", "Together these used 30 vCPU-minutes."]}}